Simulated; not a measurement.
{"formula": "Sc5HfN4", "space_group": "C2/m", "property": "plasma frequency and Fermi velocity", "method": {"name": "r²SCAN", "program": "The DFT code and BoltzTraP2 26.3.1", "known_error": "In our tests on 28 metals, its plasma frequencies missed the measured ones by 13% in the median and were mostly too high, most of all in the magnets Fe and FeSn, at 1.7 and 2.6 times the measured."}, "notes": ["BoltzTraP2 interpolated the bands from 3172 irreducible k-points. The sums over the Fermi surface are at 300 K, without spin–orbit coupling. The plasma frequency is Drude's, unscreened. All electrons are taken to have one mean free path λ, which isn't calculated. Correlations that make electrons heavier are left out."], "structure": {"cell": {"a": 13.891, "b": 3.205, "c": 6.457, "beta": 103.43}, "sites": [["Sc", "2a", 0, 0, 0], ["Sc", "4i", 0.3327, 0, 0.6508], ["Sc", "4i", 0.3369, 0, 0.1838], ["Hf", "2c", 0, 0, 0.5], ["N", "4i", 0.1667, 0, 0.5859], ["N", "4i", 0.4998, 0, 0.2518]], "relaxed_in": "r²SCAN", "starting_structure": "a calculated one from the Alexandria database"}, "values": {"plasma_frequency_eV": 2.68, "rms_fermi_velocity_1e5_m_per_s": 3.55, "resistivity_times_mean_free_path_1e-16_ohm_m2": 26.1, "lowest_plasma_frequency_eV": 1.9, "highest_plasma_frequency_eV": 3.58, "resistivity_times_mean_free_path_along_best_axis_1e-16_ohm_m2": 14.8, "resistivity_times_mean_free_path_along_worst_axis_1e-16_ohm_m2": 49.8}, "ground_state": {"method": "r²SCAN", "program": "dft", "energy_above_hull_meV_per_atom": 55, "magnetic_order": "none"}, "notes_on_the_results": {"notes": ["The plasma frequency is 3.58 eV along b, 2.28 at 31° from a and 1.90 at 31° from the normal to the ab plane, with a root mean square of 2.68.", "The resistivity times λ is 14.8 × 10⁻¹⁶ Ω m² along b, 37.0 at 31° from a and 49.8 at 31° from the normal to the ab plane, with a harmonic mean of 26.1."]}, "run_times": {"this_property": ["r²SCAN single point with band energies, 8 runs (10 atoms, 288 k-points): from 7 s (bands at 168 k-points) to 25 s (bands at 1,586 k-points) on 16 vCPUs (AMD EPYC), summing to 1.9 min.", "BoltzTraP2, band interpolation and Boltzmann transport, 3 runs (10 atoms): from 3 s (4 bands, 168 irreducible k-points) to 7 s (5 bands, 1,132 irreducible k-points) on 4 vCPUs (AMD EPYC), summing to 13 s.", "BoltzTraP2, band interpolation and Boltzmann transport (10 atoms, 5 bands, 3,172 irreducible k-points): 26 s on 32 vCPUs (AMD EPYC).", "Together these used 45 vCPU-minutes."]}}